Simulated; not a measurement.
{"formula": "Y2NbRuSi2", "space_group": "P-4m2", "property": "magnetic ground state among collinear orders", "method": {"name": "r²SCAN", "program": "dft", "known_error": "On metals with no moment on V to Ni or in an f shell in our tests, it told rightly whether a magnet has a net moment or is an antiferromagnet in 4 of 7, gave moments to 7 of 18 that have no magnetic order, and made weak magnets' moments several times too large. Its competing phases and elements may have used any of our builds. Put on one zero, their energies agreed within 0.13 meV per atom in nine of ten, but about one magnetic run in fifty ended in another state."}, "notes": ["The moments are spins alone, and a site's is that within a sphere whose radius is about 0.4 of its atom's shortest bond.", "r²SCAN can give a metal moments that are too large, or that the real one lacks, and can choose the wrong order."], "caution": "Some of these results are doubtful; see the notes after them.", "structure": {"cell": {"a": 3.97, "c": 7.506}, "sites": [["Y", "2g", 0, 0.5, 0.3474], ["Nb", "1a", 0, 0, 0], ["Ru", "1b", 0.5, 0.5, 0], ["Si", "2g", 0, 0.5, 0.7753]], "relaxed_in": "r²SCAN", "starting_structure": "a calculated one from the Open Quantum Materials Database"}, "values": {"magnetic_order": "antiferromagnetic", "kind_of_order_is_decided_in_this_method": true, "net_moment_μB_per_formula_unit": 0.0, "site_moments_μB": {"Y": [0.16, -0.16]}, "list_of_orders": [{"order": "the ground state's order (spins opposed in all of the Y–Y pairs at 5.92 Å)", "energy_meV_per_magnetic_atom": -6.6}, {"order": "parallel spins", "energy_meV_per_magnetic_atom": 0}, {"order": "parallel spins (0.1 μB on Y)", "energy_meV_per_magnetic_atom": 15.1}, {"order": "no moments", "energy_meV_per_magnetic_atom": 44}]}, "ground_state": {"method": "r²SCAN", "program": "dft", "energy_above_hull_meV_per_atom": 84}, "notes_on_the_results": {"notes": ["By their coarse meshes of k-points, the list's energies can be several meV off.", "Spins are parallel out to 5.61 Å, and opposed in all of the Y–Y pairs at 5.92 Å and in none at 6.68 Å. The spins form (001) layers 2.3 to 5.2 Å apart, two up and two down.", "This is the lowest state found from eight collinear starts. The list's distances and energies, per Y, are from rougher runs with fewer k-points, on the structure relaxed from parallel spins. With the full k-points, and relaxed only where that promised a gain, this state lies 6.2 meV per Y below parallel spins. Relaxing this order promised next to no gain, so its structure is the one to which the parallel start relaxed."]}}